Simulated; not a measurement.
{"material": "amorphous In₈₅Si₈Mg₇ oxide", "nominal_atomic_percent": {"In": 33.93, "Mg": 2.79, "O": 60.08, "Si": 3.19}, "how_its_cells_were_made": "The learned potential PET-MAD-S 1.6 cooled 6 melts of about 100 atoms (starting temperature 3100 to 3700 K) at 69 to 210 K/ps, with its pressure corrected to DFT's, to 45% of their starting temperature, and then to 300 K in a few ps. VASP, in r²SCAN+rVV10 without spin, then relaxed each glass's atoms and volume at 0 K. Springs kept the hot anions from pairing. So fast a quench leaves more disorder than a real glass has, and the composition may really crystallise or unmix.", "cell": "Number 6 of 6. One cell's values scatter about the glass's.", "atoms_in_the_cell": {"In": 34, "Mg": 3, "O": 60, "Si": 3}, "structure": {"method": "A learned potential's quench, last relaxed in r²SCAN+rVV10 by our DFT code.", "cubic_cell_side_angstrom": 10.911, "positions_angstrom": {"In": [[5.97, 5.02, 7.88], [8.96, 2.69, 6.72], [6.86, 6.25, 5.0], [1.32, 4.63, 3.16], [8.68, 10.87, 4.61], [3.92, 2.09, 8.75], [7.67, 0.12, 1.5], [10.36, 7.91, 5.3], [9.03, 5.64, 8.33], [0.48, 3.72, 9.79], [4.74, 5.67, 2.21], [5.52, 1.12, 5.69], [10.75, 9.0, 1.99], [2.3, 10.48, 10.06], [7.11, 8.7, 6.97], [7.01, 2.58, 3.34], [8.03, 5.72, 1.36], [7.09, 0.36, 8.83], [6.02, 8.72, 3.05], [2.8, 7.26, 4.5], [6.2, 2.9, 0.05], [8.32, 8.31, 10.66], [3.22, 4.83, 10.54], [0.82, 4.94, 6.48], [2.79, 9.93, 6.7], [9.93, 0.49, 10.08], [0.59, 7.74, 8.47], [10.66, 10.69, 7.04], [1.0, 1.73, 4.67], [3.92, 3.89, 5.33], [0.16, 6.22, 0.46], [9.74, 3.0, 1.54], [2.98, 8.47, 1.47], [5.39, 7.84, 10.2]], "Mg": [[1.51, 1.25, 1.49], [4.11, 2.12, 2.22], [4.84, 0.03, 0.58]], "O": [[3.96, 9.32, 10.72], [10.11, 9.45, 3.84], [4.61, 2.59, 6.86], [2.42, 3.35, 9.29], [10.52, 3.85, 7.91], [0.85, 8.88, 6.6], [4.8, 6.79, 8.42], [0.94, 6.32, 4.6], [8.01, 1.26, 10.61], [1.38, 10.13, 1.06], [1.23, 7.43, 1.79], [9.01, 9.43, 6.29], [5.93, 1.44, 1.64], [9.72, 4.58, 10.89], [8.78, 1.51, 2.69], [10.03, 4.07, 5.34], [1.27, 5.89, 9.62], [6.6, 6.48, 2.75], [4.3, 10.17, 2.45], [7.54, 3.71, 1.46], [5.49, 1.2, 9.83], [9.12, 0.92, 8.13], [4.5, 3.85, 1.24], [2.22, 9.27, 3.85], [7.7, 4.37, 4.23], [2.62, 8.16, 8.53], [1.54, 4.62, 1.07], [5.33, 5.24, 5.92], [2.59, 1.01, 3.28], [7.07, 6.54, 10.54], [6.54, 9.21, 0.95], [1.56, 0.65, 6.33], [3.33, 5.21, 3.71], [9.4, 7.31, 1.36], [7.06, 9.11, 9.12], [1.84, 3.58, 5.2], [7.48, 1.75, 5.33], [5.1, 4.0, 9.49], [6.42, 8.23, 5.05], [7.79, 3.94, 7.97], [9.92, 4.83, 2.77], [8.97, 6.5, 4.6], [0.38, 10.1, 9.09], [6.26, 10.65, 7.05], [4.08, 10.64, 5.09], [10.06, 1.24, 5.54], [9.78, 7.27, 9.55], [4.01, 6.62, 0.43], [2.71, 5.75, 7.04], [7.43, 6.59, 7.23], [4.99, 2.54, 4.02], [10.48, 6.54, 7.05], [3.71, 8.02, 6.23], [4.2, 7.61, 2.98], [3.19, 1.2, 0.46], [3.3, 0.13, 8.38], [7.06, 10.47, 3.45], [9.36, 9.97, 0.63], [0.12, 1.95, 0.1], [0.61, 2.58, 2.78]], "Si": [[3.28, 10.49, 3.68], [3.44, 7.1, 7.58], [9.23, 4.93, 4.25]]}}, "density": {"method": "The volume that VASP's r²SCAN+rVV10 gave after the learned potential's quench.", "known_error": "It was 4% from the measured density (root mean square) in 45 oxide glasses and dense films.", "g_per_cm3": 6.42}, "thermal_conductivity": {"method": "Calculated by the harmonic theory of Allen and Feldman, in r²SCAN+rVV10 without spin, by our plane-wave PAW DFT code. That relaxed the cell's atoms again at its volume, to 0.003 eV/Å, and found its force constants by perturbation theory, at 500 eV and Γ. They were interpolated to 4×4×4 wavevectors, with the long-ranged forces of the Born charges. A mode's diffusivity sums its couplings to the others by the heat flux, and we gave that sum's delta function a Gaussian's standard deviation of 1.1 meV, which is four spacings of the lower half of the modes. The modes have Bose–Einstein statistics, and the structure is frozen at every temperature. Anharmonicity, the long free paths of sound waves, any electrons' heat and a film's interfaces are left out.", "known_error": "It usually reads low, and it failed its check on films. For about 55 bulk oxide glasses at room temperature, it gave a median 0.8 of the measured value, and 0.65 to 1.1 for eight in ten. About a quarter of those were measured as diffusivities, which we multiplied by our own heat capacities. For 19 oxide and nitride films the median was 0.8 too, but that range was 0.5 to 1.6, and it predicted the changes between one laboratory's films no better than assuming none. In–Zn and In–Ga–Zn oxides read 0.45 to 0.75, and no oxide of Hf or Zr could be checked. Other temperatures are nearly unchecked, and the cold values can be much lower still, as Si₃N₄'s was at 100 K.", "at_300_k_w_per_m_k": 0.755, "along_x_y_and_z_at_300_k_w_per_m_k": [0.746, 0.776, 0.745], "by_temperature_w_per_m_k": {"100 K": 0.417, "150 K": 0.552, "200 K": 0.647, "250 K": 0.711, "300 K": 0.755, "400 K": 0.808, "500 K": 0.837, "600 K": 0.854}}, "dielectric_response": {"method": "Perturbation theory in r²SCAN+rVV10 by our DFT code, on a shifted 2×2×2 mesh, with the ions' part from the harmonic modes at Γ. One soft mode can dominate that part in a cell.", "known_error": "These weren't themselves checked against measurements. In 356 oxide cells both constants were a median 2% above those of a method in VASP, whose static constant erred by about 25% against measured oxides. That one was 1.6 to 1.8 times too high for five of nine films with much La or Zr, and only 0.4 to 0.6 of the four highest measured constants, those of Nb₂O₅, SrTa₂O₆, LaLuO₃ and a bismuth borate.", "electronic_dielectric_constant": 4.21, "static_dielectric_constant": 13.7, "mean_born_charges_e": {"In": 3.24, "Mg": 2.11, "O": -2.1, "Si": 3.17}}, "notes_on_the_results": {"remarks": ["1 of the 6 melts showed Bragg peaks at first, and ended amorphous only when cooled again, faster."]}, "run_times": ["r²SCAN+rVV10 relaxation, perturbation theory with a field and Allen–Feldman sums in our DFT code (100 atoms): 736 s on 16 vCPUs (AMD EPYC)."]}